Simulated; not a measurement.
{"reaction": "Hf(NEtMe)4 + NH3 → Hf(NH2)(NEtMe)3 + HNEtMe", "what": "Exchange of NEtMe in tetrakis(ethylmethylamido)hafnium (TEMAH) with NH3, in the gas", "ligands": {"NEtMe": "ethylmethylamido", "NH2": "amido"}, "about": "Each species is calculated as one uncharged molecule in vacuum, in its lowest form found, whatever its form in a real solid, liquid or vapour. Molecules are chosen to fill series, and some have never been made.", "series": ["Exchange of NEtMe in M(NEtMe)4 with NH3, in the gas", "Exchange of X in HfX4 with NH3, in the gas", "Exchange of NEtMe in Hf(NEtMe)4 with a co-reactant, in the gas"], "method": {"program": "The DFT code, in Gaussian basis sets, with all electrons and scalar relativity (X2C).", "structures": "Shapes, conformers and spins were searched with the learned potential OrbMol-v2. The lowest few of each spin were then relaxed in PBE0-D3(BJ), which also gave the harmonic vibrations. That used x2c-TZVPPall on C and H, and the energies' basis on other atoms.", "energies": "Single points on those structures, each with a search for lower electronic states, in x2c-TZVPPall (quadruple zeta from K on) with added diffuse functions, and with no counterpoise correction. Open shells are unrestricted, and so is a singlet where that lowers it. Each species has the spin that is lowest in ωB97M-V, which is the main method. ωB97M(2) is a double hybrid.", "thermal_terms": "An ideal gas at 1 bar, of rigid rotors with PBE0-D3(BJ)'s unscaled harmonic vibrations. The entropy of modes under about 100 cm⁻¹ is damped by Grimme's formula. Only one conformer counts, so entropies and free energies of floppy molecules are rough. All the methods share these terms, and the spin–orbit shift.", "charges_and_bond_orders": "Intrinsic charges and spin populations come from the DFT code's own form of intrinsic atomic orbitals, and bond orders are Wiberg–Mayer indices in similar orbitals.", "spin_orbit_coupling": "Its shift is that of self-consistent two-component PBE0, in a triple-zeta basis with spin–orbit core potentials on heavy atoms. A light degenerate radical has its first-order lowering instead, and a free F, Cl or Br atom has its hydride's shift plus that lowering (an atom's from the DFT code's built-in PBE atom)."}, "check_against_measurements": "This reaction counts as unchecked, as the check had too few cases like it. On 30 measured exchange enthalpies (nearly all the mean, per ligand, of replacing all of a centre's halides, methyls or hydrides with HF or water), ωB97M-V is off by a mean of 5 kJ/mol (11%), and passes the marks that were set beforehand.", "check_of_the_search": "Of 139 random reactions that were searched again, with 2.5 times the effort and other random starts, 0 of 263 species and 2 of 32 saddles came out over 4 kJ/mol lower. The largest fall in a barrier was 41 kJ/mol (13%). The reaction enthalpies moved by a mean of 0.1 kJ/mol (0.04%). That leaves out 1 whose repeat hadn't ended.", "products_less_reactants": {"enthalpy_at_298_K_kJ_per_mol": {"ωB97M-V": 3.9, "PBE0-D3(BJ)": 4.9, "r²SCAN-D4": 1.8, "ωB97M(2)": 6.9}, "agreement": "The 4 values leave its sign open, as at least one is within 4 kJ/mol of zero. They span 5 kJ/mol.", "its_parts_kJ_per_mol": {"ωB97M-V electronic energy": 4.0, "spin–orbit shift": 0.1, "PBE0-D3(BJ) zero-point energy": 2.7, "heating to 298 K": -2.9}, "PBE0-D3(BJ)_entropy_at_298_K_J_per_mol_K": 48, "ωB97M-V_Gibbs_energy_at_1_bar_kJ_per_mol": {"298 K": -11, "500 K": -22, "700 K": -34}, "D3(BJ)_dispersion's_part_of_PBE0's_value_kJ_per_mol": 17.5}, "barrier": {"path": "One step, in the reactant's spin, in which one molecule of the co-reactant binds to the centre, and passes a hydrogen to the leaving ligand's donor atom. No other mechanism was searched, and one may be faster. Any complex of the two reactants isn't calculated here. Where a Lewis acid meets a base such as NH3 or H2O, the barrier from their complex can be higher by 100 kJ/mol or more.", "search": "It's the lowest found in 48 tries with the learned potential OrbMol-v2, refined in PBE0-D3(BJ). Only the potential's own saddle, which lies close by, was followed downhill to both sides.", "check_against_measurements": "This kind of step is unchecked, as the check had no such case. A check on 9 measured activation energies (of β-hydride elimination from alkyls of B, Al and Ga, and of the decay of SiH4, Si2H6 and GeH4) missed its marks, as only 5 gave a saddle in PBE0. With ωB97M-V added for such saddles, 9 of the same cases give one, and ωB97M-V is off by a mean of 10 kJ/mol (6.3%), and most on Si2H6, whose saddle lies under its products. Its changes between like molecules are 83% off, and too few are clear for a verdict.", "from_the_separate_reactants_to_the_saddle_without_tunnelling": {"enthalpy_at_298_K_kJ_per_mol": {"ωB97M-V": 8.2, "PBE0-D3(BJ)": 3.9, "r²SCAN-D4": 1.9, "ωB97M(2)": 9.4}, "agreement": "The 4 values leave its sign open, as at least one is within 4 kJ/mol of zero. They span 7 kJ/mol, or 90% of ωB97M-V's.", "its_parts_kJ_per_mol": {"ωB97M-V electronic energy": 14.9, "spin–orbit shift": 0.4, "PBE0-D3(BJ) zero-point energy": -1.7, "heating to 298 K": -5.4}, "PBE0-D3(BJ)_entropy_at_298_K_J_per_mol_K": -166, "ωB97M-V_Gibbs_energy_at_1_bar_kJ_per_mol": {"298 K": 58, "500 K": 91, "700 K": 122}, "D3(BJ)_dispersion's_part_of_PBE0's_value_kJ_per_mol": -17.3}, "saddle_in_PBE0-D3(BJ)": {"imaginary_wavenumber_cm⁻¹": 1235, "breaking": [{"bond": "N–H", "length_Å": 1.274, "order": 0.45}, {"bond": "Hf–N", "length_Å": 2.286, "order": 0.46}], "forming": [{"bond": "N–H", "length_Å": 1.316, "order": 0.39}, {"bond": "Hf–N", "length_Å": 2.309, "order": 0.43}], "moving_hydrogen's_intrinsic_charge_e": 0.29, "centre's_intrinsic_charge_e": 1.41, "atoms_Å": "Hf 0.000 0.000 0.000; C 1.024 -1.431 -3.040; C 1.732 -0.104 -2.862; N 1.075 0.732 -1.880; C 1.702 2.029 -1.752; H 1.003 -1.999 -2.106; H -0.009 -1.291 -3.368; H 1.532 -2.043 -3.787; H 1.772 0.422 -3.829; H 2.779 -0.288 -2.581; H 1.120 2.667 -1.080; H 2.719 1.970 -1.343; H 1.769 2.545 -2.720; C -2.464 1.030 2.962; C -1.973 1.672 1.672; N -0.583 1.407 1.364; C 0.327 2.156 2.198; H -1.897 1.379 3.827; H -2.362 -0.056 2.907; H -3.516 1.267 3.139; H -2.593 1.312 0.843; H -2.140 2.760 1.720; H 0.160 3.239 2.096; H 1.360 1.951 1.913; H 0.230 1.914 3.265; C -3.092 -2.489 -1.098; C -2.468 -1.820 0.120; N -1.021 -1.771 0.103; C -0.422 -3.078 0.239; H -2.807 -3.539 -1.171; H -2.771 -1.994 -2.017; H -4.182 -2.445 -1.046; H -2.857 -0.799 0.190; H -2.814 -2.340 1.028; H 0.661 -2.989 0.336; H -0.618 -3.727 -0.624; H -0.798 -3.602 1.130; C 3.742 -1.940 -0.034; C 3.202 -0.559 0.318; N 1.829 -0.552 0.750; C 1.673 -1.052 2.101; H 4.789 -1.880 -0.343; H 3.169 -2.377 -0.854; H 3.688 -2.623 0.816; H 3.298 0.086 -0.556; H 3.841 -0.116 1.099; H 2.259 -0.462 2.820; H 1.972 -2.103 2.210; H 0.625 -0.994 2.421; N -1.401 0.854 -1.625; H -0.214 0.907 -2.084; H -2.026 0.258 -2.151; H -1.853 1.751 -1.505"}}, "rates": {"method": "Transition-state theory for this one path, with no tunnelling or recrossing, for a free precursor molecule in 100 Pa of the co-reactant. It's capped where the step or its reverse would outrun the collisions of hard spheres 5 Å across. Where the two bind by over about 90 kJ/mol, most of the precursor can be held as their complex, and reacts more slowly than this. It's the forward rate alone, in the high-pressure limit, so a small molecule at a reactor's pressure can be far slower, and a surface far faster. The rates aren't checked against measurements, and an error of 10 kJ/mol changes one 8-fold at 300 °C. The methods share their entropies, whose error can be tenfold too, and isn't in the spread.", "200 °C": {"log10_of_the_rate_per_s": {"ωB97M-V": 0.5, "PBE0-D3(BJ)": 0.9, "r²SCAN-D4": 1.2, "ωB97M(2)": 0.3}, "spread_across_methods_in_powers_of_ten": 0.8, "in_ωB97M-V": {"set_by": "the saddle", "ΔH_kJ_per_mol": 9, "log10_of_the_prefactor_of_exp(−ΔH/RT)_per_s": 1.5}}, "300 °C": {"log10_of_the_rate_per_s": {"ωB97M-V": 0.7, "PBE0-D3(BJ)": 1.1, "r²SCAN-D4": 1.3, "ωB97M(2)": 0.6}, "spread_across_methods_in_powers_of_ten": 0.7, "in_ωB97M-V": {"set_by": "the saddle", "ΔH_kJ_per_mol": 10, "log10_of_the_prefactor_of_exp(−ΔH/RT)_per_s": 1.7}}, "400 °C": {"log10_of_the_rate_per_s": {"ωB97M-V": 1.0, "PBE0-D3(BJ)": 1.3, "r²SCAN-D4": 1.5, "ωB97M(2)": 0.9}, "spread_across_methods_in_powers_of_ten": 0.6, "in_ωB97M-V": {"set_by": "the saddle", "ΔH_kJ_per_mol": 11, "log10_of_the_prefactor_of_exp(−ΔH/RT)_per_s": 1.8}}}, "species": [{"species": "Hf(NEtMe)4", "name": "tetrakis(ethylmethylamido)hafnium (TEMAH)", "formula": "C12H32HfN4", "spin": "singlet", "starts_relaxed": {"by the learned potential": 84, "by DFT, until clearly higher": 2}, "in_PBE0-D3(BJ)": {"bonds_to_the_centre": [{"ligand": "NEtMe", "count": 3, "distances_Å": {"Hf–N": 2.048}, "bond_order": 0.94, "relaxed_force_constant_N_per_m": 288, "ligand's_intrinsic_charge_e": -0.34}, {"ligand": "NEtMe", "count": 1, "distances_Å": {"Hf–N": 2.036}, "bond_order": 0.96, "relaxed_force_constant_N_per_m": 293, "ligand's_intrinsic_charge_e": -0.33}], "angles_degrees": {"N–Hf–N": [107, 108, 109, 110, 114]}, "centre's_charge_e": {"intrinsic": 1.36, "Bader": 2.45}, "dipole_moment_D": 0.15, "highest_filled_level_eV": -5.69, "orbital_gap_eV": 5.45, "zero_point_energy_kJ_per_mol": 1152.6, "entropy_at_298_K_J_per_mol_K": 720, "strongest_harmonic_infrared_bands_[cm⁻¹,km/mol]": [[1069, 111], [1181, 118], [2941, 194], [2952, 159], [2961, 570]], "atoms_Å": "Hf 0.000 0.000 0.000; C 0.936 -0.985 -2.979; C 0.595 0.491 -3.031; N 0.204 1.038 -1.754; C -0.120 2.440 -1.871; H 1.747 -1.184 -2.273; H 0.074 -1.584 -2.675; H 1.261 -1.336 -3.959; H -0.208 0.647 -3.771; H 1.464 1.048 -3.420; H -0.424 2.857 -0.909; H 0.737 3.026 -2.235; H -0.948 2.609 -2.575; C -3.308 1.913 1.786; C -2.203 0.905 2.073; N -0.964 1.160 1.375; C -0.288 2.355 1.823; H -3.524 1.955 0.716; H -3.032 2.917 2.111; H -4.225 1.638 2.311; H -2.020 0.881 3.160; H -2.551 -0.096 1.803; H -0.824 3.278 1.563; H 0.707 2.429 1.370; H -0.144 2.356 2.914; C -2.868 -0.695 -1.367; C -2.246 -1.984 -0.866; N -0.989 -1.787 -0.183; C -0.435 -3.050 0.243; H -2.217 -0.190 -2.085; H -3.065 -0.002 -0.545; H -3.820 -0.896 -1.861; H -2.958 -2.492 -0.195; H -2.108 -2.670 -1.720; H 0.524 -2.912 0.745; H -0.263 -3.726 -0.609; H -1.106 -3.575 0.939; C 2.524 -0.011 3.127; C 1.921 -0.920 2.064; N 1.866 -0.354 0.732; C 3.159 -0.130 0.140; H 2.496 -0.496 4.105; H 1.967 0.924 3.191; H 3.566 0.227 2.907; H 0.900 -1.179 2.379; H 2.476 -1.872 2.046; H 3.752 -1.057 0.100; H 3.757 0.612 0.684; H 3.047 0.239 -0.881"}}, {"species": "NH3", "name": "ammonia", "formula": "H3N", "smiles": "N", "spin": "singlet"}, {"species": "Hf(NH2)(NEtMe)3", "name": "amidotris(ethylmethylamido)hafnium", "formula": "C9H26HfN4", "spin": "singlet", "starts_relaxed": {"by the learned potential": 48, "by DFT, until clearly higher": 2}, "in_PBE0-D3(BJ)": {"bonds_to_the_centre": [{"ligand": "NH2", "count": 1, "distances_Å": {"Hf–N": 2.054}, "bond_order": 0.96, "relaxed_force_constant_N_per_m": 278, "ligand's_intrinsic_charge_e": -0.4}, {"ligand": "NEtMe", "count": 1, "distances_Å": {"Hf–N": 2.027}, "bond_order": 0.99, "relaxed_force_constant_N_per_m": 302, "ligand's_intrinsic_charge_e": -0.32}, {"ligand": "NEtMe", "count": 2, "distances_Å": {"Hf–N": 2.048}, "bond_order": 0.94, "relaxed_force_constant_N_per_m": 289, "ligand's_intrinsic_charge_e": -0.34}], "angles_degrees": {"N–Hf–N": [105, 107, 110, 111, 117]}, "centre's_charge_e": {"intrinsic": 1.38, "Bader": 2.47}, "dipole_moment_D": 0.35, "highest_filled_level_eV": -5.83, "orbital_gap_eV": 5.56, "zero_point_energy_kJ_per_mol": 928.1, "entropy_at_298_K_J_per_mol_K": 652, "strongest_harmonic_infrared_bands_[cm⁻¹,km/mol]": [[412, 158], [1261, 173], [2948, 160], [2962, 418], [2971, 246]], "atoms_Å": "Hf 0.000 0.000 0.000; N -2.024 -0.231 -0.267; H -2.570 0.066 -1.062; H -2.663 -0.584 0.430; C -1.615 1.966 3.076; C -0.550 2.139 2.003; N 0.263 0.962 1.765; C 1.155 0.641 2.850; H -2.199 2.882 3.191; H -1.174 1.730 4.046; H -2.296 1.157 2.804; H -1.048 2.419 1.066; H 0.098 2.991 2.264; H 1.787 -0.205 2.576; H 1.814 1.488 3.091; H 0.627 0.370 3.774; C -0.583 -2.779 1.629; C 0.749 -2.905 0.917; N 1.102 -1.717 0.178; C 2.391 -1.859 -0.456; H -1.397 -2.649 0.913; H -0.794 -3.672 2.218; H -0.583 -1.925 2.315; H 0.720 -3.779 0.247; H 1.535 -3.124 1.658; H 2.408 -2.697 -1.171; H 2.661 -0.952 -1.003; H 3.186 -2.050 0.280; C 0.156 -0.491 -3.141; C 0.849 0.826 -2.849; N 0.791 1.195 -1.453; C 1.412 2.478 -1.223; H -0.909 -0.445 -2.900; H 0.242 -0.744 -4.199; H 0.598 -1.315 -2.573; H 0.393 1.617 -3.465; H 1.900 0.762 -3.178; H 2.471 2.475 -1.521; H 1.367 2.748 -0.167; H 0.919 3.276 -1.798"}}, {"species": "HNEtMe", "name": "ethylmethylamine", "formula": "C3H9N", "smiles": "CCNC", "spin": "singlet"}], "run_times": ["search over shapes, conformers and spins, with the learned potential OrbMol-v2, 4 runs (4 to 49 atoms): 11 to 812 s each on 4 vCPUs (AMD EPYC, Intel Xeon).", "PBE0-D3(BJ) relaxations and vibrations, in the DFT code (49 atoms): 714 s on 32 vCPUs (AMD EPYC).", "single points in four functionals, with PBE0's charges and bond orders, in the DFT code, 2 runs (49 to 53 atoms): 196 to 268 s each on 32 vCPUs (AMD EPYC).", "PBE0-D3(BJ) relaxations and vibrations, in the DFT code, 2 runs (4 to 13 atoms): 7 to 25 s each on 4 vCPUs (AMD EPYC).", "single points in four functionals, with PBE0's charges and bond orders, in the DFT code, 2 runs (4 to 13 atoms): 15 to 39 s each on 4 vCPUs (AMD EPYC).", "PBE0-D3(BJ) relaxations and vibrations, in the DFT code (40 atoms): 819 s on 16 vCPUs (AMD EPYC).", "single points in four functionals, with PBE0's charges and bond orders, in the DFT code (40 atoms): 222 s on 16 vCPUs (AMD EPYC).", "PBE0 single points without and with spin–orbit coupling, in the DFT code, 3 runs (40 to 53 atoms): 15 to 31 s each on 16 vCPUs (AMD EPYC).", "PBE0 single points without and with spin–orbit coupling, in the DFT code, 2 runs (4 to 13 atoms): 3 to 6 s each on 4 vCPUs (AMD EPYC).", "search for the saddle point, with the learned potential OrbMol-v2 (53 atoms): 4,217 s on 4 vCPUs (AMD EPYC).", "PBE0-D3(BJ) saddle search and vibrations, in the DFT code (53 atoms): 426 s on 32 vCPUs (AMD EPYC)."]}